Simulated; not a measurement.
{"series": "Permittivity and gap: rock-salt MO with 8 Zn for M in 16 formula units, with its cations in a quasi-random order, stress-free", "what_changes": "M", "about": "These values are gathered from the members' own records, and the series may have further members that aren't given here. A pair of members is compared in the methods that have both. The methods disagree on it if two put it in opposite orders, each by more than any stated margin, and it's otherwise too close to tell if one is within that margin. Signs are counted likewise. A percentage is null where the mean size is within the margin. Agreement between methods doesn't show that they're right.", "quantities": [{"quantity": "1000 over the mean static permittivity", "methods_and_checks": [{"for": ["Ca"], "about": "DFT in VASP at 0 K, in small ordered cells, from structures that the learned potential PET-MAD proposed. Each functional has its own relaxations. Of the checks against measurements that bear on such cells, r²SCAN+rVV10 passed 2 and missed 1, as the members' records say. It missed the check of changes with doping and alloying. A doped cell is one arrangement in one shape of cell, either of which can decide the sign of a change."}, {"for": ["Mg"], "about": "DFT in VASP at 0 K, in small ordered cells, from structures that the learned potential PET-MAD proposed. Each functional has its own relaxations. Of the checks against measurements that bear on such cells, r²SCAN+rVV10 passed 2 and missed 1, as the members' records say. It missed the check of changes with doping and alloying. A doped cell is one arrangement in one shape of cell, either of which can decide the sign of a change. Measured films of about Mg₁₃Be₃O₁₆ have a permittivity of 18 (Lee and others), nearly twice MgO's, which this method misses: r²SCAN+rVV10 gives about 9.6, against MgO's 9.5."}], "members": [{"member": "Ca", "note": "As the cell repeats, its added Zn atoms form an endless network of sites under 4 Å apart. By formal charges, its ions' shifts give a polarisation in µC/cm² of 4.3 in r²SCAN+rVV10, 5.4 in PBEsol and 3.9 in the LDA.", "r²SCAN+rVV10": 43.7, "PBEsol": 50.2, "LDA": 47.1}, {"member": "Mg", "note": "As the cell repeats, its added Zn atoms form an endless network of sites under 4 Å apart.", "r²SCAN+rVV10": 68.2, "PBEsol": 61.4, "LDA": 66.3}], "agreement": {"margin": 0.6, "all methods": {"on_each_member's_sign": {"agree": 2, "disagree": 0}, "on_each_pair's_order": {"agree": 1, "disagree": 0}}, "PBEsol against r²SCAN+rVV10": {"on_each_member's_sign": {"agree": 2, "disagree": 0}, "on_each_pair's_order": {"agree": 1, "disagree": 0}, "mean_difference": -0.15, "mean_absolute_difference_as_percent_of_the_mean_size": 11.9, "mean_absolute_difference_in_changes_between_members_as_percent_of_their_mean_size": 54.3}, "LDA against r²SCAN+rVV10": {"on_each_member's_sign": {"agree": 2, "disagree": 0}, "on_each_pair's_order": {"agree": 1, "disagree": 0}, "mean_difference": 0.75, "mean_absolute_difference_as_percent_of_the_mean_size": 4.7, "mean_absolute_difference_in_changes_between_members_as_percent_of_their_mean_size": 21.6}}}, {"quantity": "the permittivity between fields of ±1 MV/cm along the most polarisable axis", "methods_and_checks": ["DFT in VASP at 0 K, in small ordered cells, from structures that the learned potential PET-MAD proposed. Each functional has its own relaxations. For such cells it has no check against measurements. A doped cell is one arrangement in one shape of cell, either of which can decide the sign of a change."], "members": [{"member": "Ca", "note": "As the cell repeats, its added Zn atoms form an endless network of sites under 4 Å apart.", "r²SCAN+rVV10": 21.7, "PBEsol": 21.9, "LDA": 21.6}, {"member": "Mg", "note": "As the cell repeats, its added Zn atoms form an endless network of sites under 4 Å apart.", "r²SCAN+rVV10": 14.7, "PBEsol": 16.3, "LDA": 15.1}], "agreement": {"margin": 0.6, "all methods": {"on_each_member's_sign": {"agree": 2, "disagree": 0}, "on_each_pair's_order": {"agree": 1, "disagree": 0}}, "PBEsol against r²SCAN+rVV10": {"on_each_member's_sign": {"agree": 2, "disagree": 0}, "on_each_pair's_order": {"agree": 1, "disagree": 0}, "mean_difference": 0.9, "mean_absolute_difference_as_percent_of_the_mean_size": 4.9, "mean_absolute_difference_in_changes_between_members_as_percent_of_their_mean_size": 20.0}, "LDA against r²SCAN+rVV10": {"on_each_member's_sign": {"agree": 2, "disagree": 0}, "on_each_pair's_order": {"agree": 1, "disagree": 0}, "mean_difference": 0.15, "mean_absolute_difference_as_percent_of_the_mean_size": 1.4, "mean_absolute_difference_in_changes_between_members_as_percent_of_their_mean_size": 7.1}}}, {"quantity": "the gap, in eV", "methods_and_checks": ["DFT in VASP at 0 K, in small ordered cells, from structures that the learned potential PET-MAD proposed. Each functional has its own relaxations, but for the hybrids and any G₀W₀, which are on the r²SCAN+rVV10 structures. Of the checks against measurements that bear on such cells, HSE06 passed 1 and missed none, as the members' records say. A doped cell is one arrangement in one shape of cell, either of which can decide the sign of a change."], "members": [{"member": "Ca", "note": "As the cell repeats, its added Zn atoms form an endless network of sites under 4 Å apart.", "r²SCAN+rVV10": 2.72, "PBEsol": 2.07, "LDA": 2.31, "HSE06": 3.84, "dielectric-dependent hybrid": 4.28}, {"member": "Mg", "note": "As the cell repeats, its added Zn atoms form an endless network of sites under 4 Å apart.", "r²SCAN+rVV10": 2.74, "PBEsol": 1.97, "LDA": 2.23, "HSE06": 3.94, "dielectric-dependent hybrid": 4.6}], "agreement": {"margin": 0.02, "all methods": {"on_each_member's_sign": {"agree": 2, "disagree": 0}, "on_each_pair's_order": {"agree": 0, "disagree": 1}}, "PBEsol against r²SCAN+rVV10": {"on_each_member's_sign": {"agree": 2, "disagree": 0}, "on_each_pair's_order": {"agree": 0, "disagree": 0, "too_close_to_tell": 1}, "mean_difference": -0.71, "mean_absolute_difference_as_percent_of_the_mean_size": 26.0, "mean_absolute_difference_in_changes_between_members_as_percent_of_their_mean_size": 600.0}, "LDA against r²SCAN+rVV10": {"on_each_member's_sign": {"agree": 2, "disagree": 0}, "on_each_pair's_order": {"agree": 0, "disagree": 0, "too_close_to_tell": 1}, "mean_difference": -0.46, "mean_absolute_difference_as_percent_of_the_mean_size": 16.8, "mean_absolute_difference_in_changes_between_members_as_percent_of_their_mean_size": 500.0}, "HSE06 against r²SCAN+rVV10": {"on_each_member's_sign": {"agree": 2, "disagree": 0}, "on_each_pair's_order": {"agree": 0, "disagree": 0, "too_close_to_tell": 1}, "mean_difference": 1.16, "mean_absolute_difference_as_percent_of_the_mean_size": 42.5, "mean_absolute_difference_in_changes_between_members_as_percent_of_their_mean_size": 400.0}, "dielectric-dependent hybrid against r²SCAN+rVV10": {"on_each_member's_sign": {"agree": 2, "disagree": 0}, "on_each_pair's_order": {"agree": 0, "disagree": 0, "too_close_to_tell": 1}, "mean_difference": 1.71, "mean_absolute_difference_as_percent_of_the_mean_size": 62.6, "mean_absolute_difference_in_changes_between_members_as_percent_of_their_mean_size": 1500.0}}}]}